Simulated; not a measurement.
{"formula": "IrGa", "space_group": "C2/m", "property": "plasma frequency and Fermi velocity", "method": {"name": "r²SCAN", "program": "The DFT code and BoltzTraP2 26.3.1", "known_error": "In our tests on 28 metals, its plasma frequencies missed the measured ones by 13% in the median and were mostly too high, most of all in the magnets Fe and FeSn, at 1.7 and 2.6 times the measured."}, "notes": ["BoltzTraP2 interpolated the bands from 1018 irreducible k-points. The sums over the Fermi surface are at 300 K, without spin–orbit coupling. The plasma frequency is Drude's, unscreened. All electrons are taken to have one mean free path λ, which isn't calculated. Correlations that make electrons heavier are left out."], "caution": "The crystal's structure or ground state is in some doubt; see the notes after the results.", "values": {"plasma_frequency_eV": 4.81, "rms_fermi_velocity_1e5_m_per_s": 4.2, "resistivity_times_mean_free_path_1e-16_ohm_m2": 10.5, "lowest_plasma_frequency_eV": 3.76, "highest_plasma_frequency_eV": 5.51, "resistivity_times_mean_free_path_along_best_axis_1e-16_ohm_m2": 8.88, "resistivity_times_mean_free_path_along_worst_axis_1e-16_ohm_m2": 13.8}, "structure": {"cell": {"a": 9.315, "b": 2.905, "c": 4.382, "beta": 106.94}, "sites": [["Ir", "4i", 0.1228, 0, 0.2958], ["Ga", "4i", 0.381, 0, 0.1992]], "relaxed_in": "r²SCAN", "starting_structure": "a calculated one from the Alexandria database"}, "ground_state": {"method": "r²SCAN", "program": "dft", "energy_above_hull_meV_per_atom": 66, "magnetic_order": "none"}, "notes_on_the_results": {"notes": ["The plasma frequency is 5.51 eV at 24° from c, 4.98 along b and 3.76 at 13° from [101], with a root mean square of 4.81. On their own k-mesh, these sums have 0.71 states per eV and atom at the Fermi level.", "The resistivity times λ is 8.88 × 10⁻¹⁶ Ω m² at 23° from c, 9.85 along b and 13.8 at 13° from [101], with a harmonic mean of 10.5.", "The remaining notes are on the crystal's structure and ground state.", "The crystal lies 66 meV per atom above another structure of this formula, one built by analogy with a form of ZrIr, in space group C2/m too but with its atoms arranged differently.", "Another structure of this formula, a measured one (COD 1523837) in space group Pm-3m, lies 56 meV per atom below the crystal."]}, "run_times": {"this_property": ["r²SCAN single point with band energies, 2 runs (4 atoms, 972 k-points): 23 s (bands at 348 k-points) and 24 s (bands at 320 k-points) on 4 vCPUs (Intel Xeon).", "r²SCAN single point with band energies (4 atoms, 972 k-points, bands at 1,018 k-points): 8 s on 16 vCPUs (Intel Xeon).", "BoltzTraP2, band interpolation and Boltzmann transport, 2 runs (4 atoms, 3 bands): 7 s (348 irreducible k-points) and 8 s (1,018 irreducible k-points) on 4 vCPUs (AMD EPYC).", "Together these used 6.3 vCPU-minutes."]}}